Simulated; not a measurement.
{"formula": "C10H10Na2O8S2", "space_group": "P2_1/c", "property": "Bader charges", "method": {"name": "r²SCAN+rVV10, with Bader's analysis of the density", "program": "our DFT code", "known_error": "In our tests on over 100 crystals, our DFT code's and VASP's mean charges of an element differed by 0.01 e in the median, and by about 0.3 e at most, in perchlorates, where our DFT code's match a calculation with all the electrons."}, "notes": ["Sites are numbered by element in the order of the structure's list, and are given only where an element's atoms differ by 0.05 e or more.", "A Bader charge is not an oxidation state: in a salt it's usually smaller, and in an alloy it also counts how the atoms share the space.", "Our own script averages the atoms' charges, and gives any maximum of the density on a bond between two like atoms of a non-metal or metalloid to those atoms.", "The remaining notes are on the crystal's structure and ground state.", "The gap in r²SCAN+rVV10 is typically 20 to 30% too narrow, by our tests."], "caution": "The crystal's structure or ground state is in some doubt; see the notes after the results.", "structure": {"cell": {"a": 11.388, "b": 5.481, "c": 10.557, "beta": 97.23}, "sites": [["Na", "4e", 0.0874, 0.0976, 0.1599], ["H", "4e", 0.1227, 0.1456, 0.8806], ["H", "4e", 0.1336, 0.5798, 0.2943], ["H", "4e", 0.3156, 0.237, 0.8662], ["H", "4e", 0.3201, 0.5635, 0.6419], ["H", "4e", 0.4674, -0.0196, 0.7919], ["C", "4e", 0.3529, 0.6298, 0.0273], ["C", "4e", 0.3865, 0.6787, 0.6076], ["C", "4e", 0.4077, 0.2232, 0.3968], ["C", "4e", 0.4385, 0.0247, 0.4802], ["C", "4e", 0.4929, 0.1326, 0.8545], ["O", "4e", 0.0922, 0.0752, 0.7979], ["O", "4e", 0.1351, 0.7354, 0.5424], ["O", "4e", 0.1745, 0.1692, 0.5173], ["O", "4e", 0.1833, 0.6077, 0.8395], ["S", "4e", 0.1994, 0.5813, 0.9792]], "relaxed_in": "r²SCAN+rVV10", "starting_structure": "a measured one from the Crystallography Open Database"}, "values": {"mean_charges_e": {"Na": 0.9, "H": 0.3, "C": -0.05, "O": -1.39, "S": 3.4}, "charges_of_unlike_sites_e": {"H1": 0.62, "H2": 0.62, "H3": 0.08, "H4": 0.09, "H5": 0.08, "C1": -0.2, "C2": -0.01, "C3": -0.03, "C4": 0.0, "C5": -0.02, "O1": -1.27, "O2": -1.43, "O3": -1.42, "O4": -1.42}, "mean_basin_volumes_Å3": {"Na": 8.7, "H": 4.4, "C": 10.8, "O": 17.9, "S": 5.2}}, "ground_state": {"method": "r²SCAN+rVV10", "program": "our DFT code", "energy_above_hull_meV_per_atom": 147, "magnetic_order": "none"}, "notes_on_the_results": {"notes": ["The remaining notes are on the crystal's structure and ground state.", "Its volume ends 5% smaller than in the measured structure from which it began."]}, "run_times": {"this_property": ["Our DFT code, r²SCAN+rVV10 single point with Bader charges (64 atoms, 72 k-points): 41 s on 16 vCPUs (AMD EPYC)."]}}